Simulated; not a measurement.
{"property": "formation energy and charge levels of a defect in a 2D semiconductor or insulator", "host": "monolayer SnS₂ (1T)", "formula": "SnS2", "defect": "P on a site of S", "symbol": "P_S", "series": ["Atoms on a site of S, in monolayer SnS₂, with what is put in changing", "Monolayers with P on the site of an anion, with the host changing"], "method": "Plane-wave PAW DFT in our DFT code, on a free-standing monolayer that repeats only in its plane, with no symmetry and no vibrations. r²SCAN+rVV10 made 58 rough relaxations in a cell of 36 sites at one k-point, from different sites, remade bonds, random moves and net spins, and from the lowest neutral shapes among 120 relaxations in the learned potential PET-MAD and in another. r²SCAN+rVV10 relaxed the lowest few at each charge in the main cell of 108 sites at Γ, and HSE06, which has no dispersion here, relaxed the lowest few of those, and each charge's shape at the next. r²SCAN+rVV10 also tried HSE06's lowest. rev-vdW-DF2 relaxed only r²SCAN+rVV10's lowest, or failing that HSE06's. Each of these three functionals has its own lattice, which is held. Forces were brought under 0.025 eV/Å. The charges from −2 to +2 were tried. The screened hybrid is a single point on HSE06's structure. It is r²SCAN with a share of exact exchange that follows the sheet's calculated screening, from 13% at short range to 100% at long range. Spin–orbit coupling is only in the values that name it, which are single points with any moment along the normal. Each listed charge's lowest state in the main cell was tested by our DFT code's search for lower electronic states. A charged cell is corrected to a lone defect by our own form of the dielectric-slab correction (after Komsa and others, Phys. Rev. X 4, 031044), with r²SCAN+rVV10's static polarisabilities and the far atoms' potentials.", "lab_check_and_known_error": "This kind missed its lab check for levels, sites and ionisation energies, and passed it for the type of doping. The levels were measured by tunnelling in Mo and W dichalcogenides on substrates, while these sheets are free, and are themselves uncertain by 0.1 to 0.35 eV. With spin–orbit shifts added, HSE06's one-electron levels missed 21 measured depths by 0.30 eV on average (14% of the gap, against a mark of 10%), mostly by being shallower, and ordered 87% of clearly different pairs rightly. Its charge transition levels missed 12 by 0.29 eV (15%), the screened hybrid's by 0.27 (14%), and both ordered only 55% rightly. HSE06 had the measured type of doping in 24 of 26 cases, and the site, shape or spin in 10 of 14, some of them measured on thicker crystals, and two hosts' ionisation energies missed by 3% on average. Before doubtful measurements were set aside those were 25 of 29, 10 of 15 and, for three hosts, 6%. No formation energy was checked against a measurement. In r²SCAN+rVV10, and mostly in Mo and W dichalcogenides, a cell about twice as large moved formation energies and levels by 0.02 eV on average (under 1% of the mean energy or gap), though a shallow carrier's can move by 0.2. In that functional VASP repeated 49 formation energies to 0.02 eV on average (0.7% of their mean size), and 99 levels to under 0.01 eV (0.3% of the gap). In 59 cases from across this kind, a search with three times the starts found an HSE06 state that was over 0.1 eV lower (4% of a typical gap) at 10 of 195 charges, by up to 0.85 eV, though at none in a Mo or W dichalcogenide.", "definitions": "A defect counts as named while its guests stay near their sites and no other atom leaves its own by most of a bond. Other defects of the same atoms, such as swaps, weren't searched in full. Charge transition levels are thermodynamic, between the lowest shapes and spins found at each charge, and include the weakly screened energy of charging a sheet in vacuum. Of the band gaps, only the screened hybrid's and G₀W₀'s have that energy too, so a level just beyond another method's edge (a negative depth) can be inside a free sheet's gap. The screened hybrid's depths can be a few tenths of an eV too large, as its gap is mostly wider than G₀W₀'s and lacks spin–orbit coupling. A substrate or a dielectric would narrow the gap, and make donors and acceptors shallower. A carrier spreads over the cell if its mean weight on the outer half of the atoms is over 60% of that on all. A charge that is only such a carrier isn't counted, and a method that doesn't hold a charge has no value for its levels. A defect that is positive at mid-gap acts as a donor, and one that is negative as an acceptor, while a neutral one may still be a deep trap. There two charges are given where a level lies within 0.1 eV, and a neutral defect's spread carrier counts as given up. The screening length is 2π times the in-plane polarisability. One-electron levels are Kohn–Sham eigenvalues above that method's valence band, aligned by the far atoms with no charge correction. They're among the ten bands on either side of the last filled one, less those that spread over the cell. Without spin or spin–orbit coupling each holds two electrons. HSE06's solid reservoirs have r²SCAN+rVV10's cells, which are scaled to its own minimum unless they hold layers, chains or molecules. In a limit that is rich in one of the host's elements, the monolayer sets the other's, and no further compound is considered. A method in which the monolayer is unstable against its elements has no such limits. Heights count from the bent sheet, and nearest atoms are in Å from the defect's middle, with z along the normal. Moments are Hirshfeld's. A small v is a vacancy.", "notes": ["At the charge -2, r²SCAN+rVV10 didn't hold a further electron at the defect.", "In HSE06 and the screened hybrid the charge +2 isn't listed as stable, since it's the lowest only at Fermi levels where the perfect sheet itself traps carriers, or within 0.05 eV of those."], "host_values": {"lattice_constants_Å": {"HSE06": [3.66], "r²SCAN+rVV10": [3.655], "rev-vdW-DF2": [3.683]}, "bonds_in_HSE06_Å": {"Sn–S": [2.56]}, "band_gap_eV": {"HSE06": 2.52, "screened hybrid": 3.58, "r²SCAN+rVV10": 1.95, "rev-vdW-DF2": 1.48, "r²SCAN+rVV10 with spin–orbit coupling": 1.96, "G₀W₀ from r²SCAN, on HSE06's structure": 3.38}, "valence_band_from_the_vacuum_eV": {"HSE06": -7.44, "screened hybrid": -8.03, "r²SCAN+rVV10": -7.11, "rev-vdW-DF2": -6.95, "r²SCAN+rVV10 with spin–orbit coupling": -7.11}, "static_screening_length_in_r²SCAN+rVV10_Å": 46.2, "carriers_trapped_by_the_perfect_sheet": {"about": "In the same cells and methods, the sheet with no defect was searched for a pair of holes or of electrons that traps itself, from joined atoms and broken bonds, and in HSE06 for a single carrier, from a few distortions. A positive depth means that they are lower trapped than in the band, and a negative one that the state is metastable. No barrier to trapping was calculated, and none of this was checked against a measurement.", "states": [{"carriers": "two holes", "structure_in_HSE06": "Of the host's atoms, these have drawn together: S–S from 3.66 to 2.11 Å. Of the host's atoms, these have drawn apart: S–Sn from 2.56 to 3.73 Å and S–Sn from 2.56 to 3.74 Å. The sheet bends by 0.2 Å across the cell.", "transition": "(+2/0)", "above_the_valence_band_eV": {"HSE06": 0.08, "screened hybrid": 0.51, "r²SCAN+rVV10": -0.37}}]}, "formation_energy_eV_per_formula_unit": {"HSE06": -1.36, "r²SCAN+rVV10": -1.38, "rev-vdW-DF2": -1.11}}, "formation_energy_when_neutral_eV": {"from black P and α-S": {"HSE06": 2.35, "r²SCAN+rVV10": 2.39, "rev-vdW-DF2": 2.24}, "on the two limits": "They are lower bounds, since a guest's own compounds with the host's elements may form first, which can raise them by several eV.", "Sn-rich, with P from black P": {"HSE06": 1.67, "r²SCAN+rVV10": 1.7, "rev-vdW-DF2": 1.68}, "S-rich, with P from black P": {"HSE06": 2.35, "r²SCAN+rVV10": 2.39, "rev-vdW-DF2": 2.24}}, "charge_with_the_Fermi_level_at_mid_gap": {"HSE06": "+1 or -1", "screened hybrid": "0 or -1", "r²SCAN+rVV10": "0 or -1", "rev-vdW-DF2": "+1 or -1"}, "charges_stable_within_the_gap": {"HSE06": [1, -1], "screened hybrid": [1, 0, -1]}, "charge_transition_levels": [{"transition": "(+2/+1)", "from_the_vacuum_eV": {"HSE06": -7.42, "screened hybrid": -7.47, "r²SCAN+rVV10": -7.45, "rev-vdW-DF2": -7.49, "r²SCAN+rVV10 with spin–orbit coupling": -7.44}, "above_the_valence_band_eV": {"HSE06": 0.02, "screened hybrid": 0.56, "r²SCAN+rVV10": -0.33, "rev-vdW-DF2": -0.55, "r²SCAN+rVV10 with spin–orbit coupling": -0.33}, "below_the_conduction_band_eV": {"HSE06": 2.5, "screened hybrid": 3.03, "r²SCAN+rVV10": 2.29, "rev-vdW-DF2": 2.03, "r²SCAN+rVV10 with spin–orbit coupling": 2.29}, "notes_on_the_results": {"caution": ["In HSE06 and the screened hybrid the perfect sheet's own level for trapped holes is deeper than this one or within 0.2 eV of it, so in this step the defect holds them little better, if at all."]}}, {"transition": "(+1/0)", "from_the_vacuum_eV": {"HSE06": -6.09, "screened hybrid": -6.33, "r²SCAN+rVV10": -6.31, "rev-vdW-DF2": -6.04, "r²SCAN+rVV10 with spin–orbit coupling": -6.3}, "above_the_valence_band_eV": {"HSE06": 1.35, "screened hybrid": 1.69, "r²SCAN+rVV10": 0.81, "rev-vdW-DF2": 0.9, "r²SCAN+rVV10 with spin–orbit coupling": 0.81}, "below_the_conduction_band_eV": {"HSE06": 1.17, "screened hybrid": 1.89, "r²SCAN+rVV10": 1.15, "rev-vdW-DF2": 0.58, "r²SCAN+rVV10 with spin–orbit coupling": 1.15}, "notes_on_the_results": {"caution": ["In HSE06 the charge 0 is never the lowest (negative U)."]}}, {"transition": "(0/-1)", "from_the_vacuum_eV": {"HSE06": -6.11, "screened hybrid": -6.13, "r²SCAN+rVV10": -6.1, "rev-vdW-DF2": -6.19, "r²SCAN+rVV10 with spin–orbit coupling": -6.09}, "above_the_valence_band_eV": {"HSE06": 1.33, "screened hybrid": 1.89, "r²SCAN+rVV10": 1.02, "rev-vdW-DF2": 0.76, "r²SCAN+rVV10 with spin–orbit coupling": 1.02}, "below_the_conduction_band_eV": {"HSE06": 1.19, "screened hybrid": 1.69, "r²SCAN+rVV10": 0.94, "rev-vdW-DF2": 0.73, "r²SCAN+rVV10 with spin–orbit coupling": 0.94}, "notes_on_the_results": {"caution": ["In HSE06 the charge 0 is never the lowest (negative U)."]}}, {"transition": "(+1/-1)", "from_the_vacuum_eV": {"HSE06": -6.1, "screened hybrid": -6.23, "r²SCAN+rVV10": -6.2, "rev-vdW-DF2": -6.12, "r²SCAN+rVV10 with spin–orbit coupling": -6.2}, "above_the_valence_band_eV": {"HSE06": 1.34, "screened hybrid": 1.79, "r²SCAN+rVV10": 0.91, "rev-vdW-DF2": 0.83, "r²SCAN+rVV10 with spin–orbit coupling": 0.91}, "below_the_conduction_band_eV": {"HSE06": 1.18, "screened hybrid": 1.79, "r²SCAN+rVV10": 1.04, "rev-vdW-DF2": 0.65, "r²SCAN+rVV10 with spin–orbit coupling": 1.04}}], "agreement_of_the_methods": "HSE06, r²SCAN+rVV10 and rev-vdW-DF2 agree on the sign of the formation energy from the elements, and span 0.15 eV, or 6% of the largest. HSE06, screened hybrid, r²SCAN+rVV10 and rev-vdW-DF2 agree on its charge at mid-gap, though a level lies close to there. From the vacuum, the 4 functionals' (+2/+1) levels span 0.07 eV, or 3% of HSE06's gap. From the vacuum, the 4 functionals' (+1/0) levels span 0.29 eV, or 11% of HSE06's gap. From the vacuum, the 4 functionals' (0/-1) levels span 0.09 eV, or 4% of HSE06's gap. From the vacuum, the 4 functionals' (+1/-1) levels span 0.13 eV, or 5% of HSE06's gap.", "states": [{"charge": 2, "method": "HSE06", "net_spin_μB": 1, "structure": "One P lies 0.12 Å outwards and 1.19 Å sideways from a site of S, with 1 S at 2.06 Å and 2 Sn at 2.51 and 2.75 Å. From it, that site's other neighbours are 1 Sn at 4.00 Å. Of the host's atoms, these have drawn apart: S–Sn from 2.56 to 3.22 Å and S–Sn from 2.56 to 3.48 Å. The sheet bends by 0.3 Å across the cell.", "largest_moments_μB": ["P 0.49", "S 0.26", "S 0.07"], "Bader_charges_e": ["P +0.14"], "one_electron_levels_in_the_gap_eV": {"HSE06": ["0.15: up, filled, 62% on S, 29% on P, 9% on Sn", "0.20: up, filled, 69% on S, 19% on P, 11% on Sn", "0.29: down, filled, 69% on S, 19% on P, 12% on Sn", "1.63: down, empty, 48% on S, 37% on P, 14% on Sn"], "r²SCAN+rVV10 with spin–orbit coupling": ["0.08: filled", "0.15: filled", "0.23: filled", "0.96: empty"]}, "charge_correction_eV": 2.41, "nearest_atoms": ["P -0.59 -0.07 1.56", "S -2.61 -0.26 1.89", "Sn -1.10 1.32 -0.46", "Sn 0.46 -2.22 0.22", "Sn 2.65 1.27 -0.36", "S -1.29 -1.15 -1.36", "S 2.22 -0.97 -1.26", "S -1.29 -3.40 1.62", "S -1.21 3.31 1.18", "Sn -3.06 -2.21 0.21", "S 2.35 3.16 1.21", "S 4.18 0.19 1.38", "S 2.38 -3.08 1.60", "S 0.71 2.25 -1.78"]}, {"charge": 1, "method": "HSE06", "net_spin_μB": 0, "structure": "One P lies 0.30 Å outwards and 1.05 Å sideways from a site of S, with 1 S at 2.13 Å and 2 Sn at 2.50 and 2.66 Å. From it, that site's other neighbours are 1 Sn at 3.94 Å. Of the host's atoms, these have drawn apart: S–Sn from 2.56 to 3.07 Å and S–Sn from 2.56 to 3.47 Å. The sheet bends by 0.2 Å across the cell.", "Bader_charges_e": ["P -0.04"], "one_electron_levels_in_the_gap_eV": {"HSE06": ["0.48 (×2): filled, 62% on S, 25% on P, 12% on Sn"], "r²SCAN+rVV10 with spin–orbit coupling": ["0.39 (×2): filled", "0.44 (×2): filled"]}, "charge_correction_eV": 0.6, "nearest_atoms": ["P 0.00 0.00 1.69", "S -2.10 -0.30 1.81", "Sn 0.86 -2.10 0.30", "Sn -0.60 1.10 -0.47", "Sn 3.10 1.25 -0.39", "S 2.70 -0.99 -1.28", "S -0.74 3.27 1.20", "S -0.89 -3.42 1.62", "S -0.86 -1.20 -1.53", "S 2.83 3.14 1.22", "S 4.65 0.18 1.38", "S 2.85 -3.08 1.60", "Sn -2.57 -2.16 0.12", "S 1.17 2.23 -1.78"], "next_states_found": [{"higher_by_eV": {"HSE06": 1.04}, "net_spin_μB": 2, "structure": "One P lies 0.06 Å inwards and 0.05 Å sideways from a site of S, with 3 Sn at 2.55, 2.72 and 2.76 Å."}]}, {"charge": 0, "method": "HSE06", "net_spin_μB": 1, "structure": "One P lies 0.09 Å inwards from a site of S, with 3 Sn at 2.56 Å.", "largest_moments_μB": ["P 0.64", "S 0.10", "S 0.09", "S 0.09"], "Bader_charges_e": ["P -0.54"], "one_electron_levels_in_the_gap_eV": {"HSE06": ["0.17 (×2): up, filled, 72% on S, 19% on P, 9% on Sn", "0.29 (×2): down, filled, 67% on S, 23% on P, 10% on Sn", "1.62: down, empty, 54% on P, 36% on S, 10% on Sn"], "r²SCAN+rVV10 with spin–orbit coupling": ["0.16 (×2): filled", "0.25 (×2): filled", "1.02: empty"]}, "nearest_atoms": ["P 0.00 0.00 1.41", "Sn 0.00 -2.18 0.06", "Sn -1.90 1.09 0.07", "Sn 1.90 1.09 0.07", "S 0.00 2.12 -1.38", "S -1.84 -1.06 -1.39", "S 1.84 -1.06 -1.39", "S -1.86 3.22 1.50", "S 1.87 -3.22 1.50", "S 1.86 3.22 1.50", "S -1.86 -3.22 1.50", "S 3.72 -0.01 1.50", "S -3.72 -0.01 1.50"], "next_states_found": [{"higher_by_eV": {"HSE06": 0.57}, "net_spin_μB": 1, "structure": "One P lies 0.23 Å outwards and 1.05 Å sideways from a site of S, with 1 S at 2.11 Å and 2 Sn at 2.50 and 2.65 Å. From it, that site's other neighbours are 1 Sn at 3.90 Å. Of the host's atoms, these have drawn apart: S–Sn from 2.56 to 3.14 Å and S–Sn from 2.56 to 3.23 Å. The sheet bends by 0.3 Å across the cell."}]}, {"charge": -1, "method": "HSE06", "net_spin_μB": 0, "structure": "One P lies 0.11 Å outwards from a site of S, with 3 Sn at 2.54 Å.", "Bader_charges_e": ["P -0.68"], "one_electron_levels_in_the_gap_eV": {"HSE06": ["0.07: filled, 93% on S, 7% on Sn", "0.45 (×2): filled, 64% on S, 24% on P, 12% on Sn", "0.49: filled, 48% on P, 42% on S, 10% on Sn"], "r²SCAN+rVV10 with spin–orbit coupling": ["0.08 (×2): filled", "0.43 (×4): filled", "0.47 (×2): filled"]}, "charge_correction_eV": 0.61, "nearest_atoms": ["P 0.00 0.00 1.60", "Sn 0.00 -2.05 0.09", "Sn -1.77 1.02 0.09", "Sn 1.77 1.02 0.09", "S 1.87 -1.08 -1.44", "S 0.00 2.16 -1.45", "S -1.87 -1.08 -1.44", "S -1.84 3.23 1.50", "S 1.88 -3.21 1.50", "S 3.72 -0.03 1.50", "S 1.84 3.23 1.50", "S -1.88 -3.21 1.50", "S -3.72 -0.03 1.50"]}], "lowest_neutral_shapes_of_the_search": [{"method": "r²SCAN+rVV10, roughly, in the small cell", "above_the_lowest_eV": 0.0, "net_spin_μB": 1, "structure": "One P lies 0.10 Å inwards from a site of S, with 3 Sn at 2.56 Å."}, {"method": "r²SCAN+rVV10, roughly, in the small cell", "above_the_lowest_eV": 0.76, "net_spin_μB": 1, "structure": "One P lies 0.17 Å outwards and 0.94 Å sideways from a site of S, with 1 S at 2.18 Å and 2 Sn at 2.50 and 2.66 Å. From it, that site's other neighbours are 1 Sn at 3.39 Å. Of the host's atoms, these have drawn apart: S–Sn from 2.57 to 3.04 Å and S–Sn from 2.57 to 3.42 Å."}, {"method": "r²SCAN+rVV10, roughly, in the small cell", "above_the_lowest_eV": 0.8, "net_spin_μB": 1, "structure": "One P lies 0.10 Å outwards and 1.11 Å sideways from a site of S, with 1 S at 2.19 Å and 2 Sn at 2.49 and 2.72 Å. From it, that site's other neighbours are 1 Sn at 3.46 Å. Of the host's atoms, these have drawn apart: S–Sn from 2.57 to 3.07 Å and S–Sn from 2.57 to 3.13 Å."}, {"method": "r²SCAN+rVV10, roughly, in the small cell", "above_the_lowest_eV": 0.89, "net_spin_μB": 1, "structure": "One P lies 0.24 Å outwards and 0.99 Å sideways from a site of S, with 1 S at 2.13 Å and 2 Sn at 2.51 and 2.66 Å. From it, that site's other neighbours are 1 Sn at 3.81 Å. Of the host's atoms, these have drawn apart: S–Sn from 2.57 to 3.09 Å and S–Sn from 2.57 to 3.22 Å. The sheet bends by 0.2 Å across the cell."}], "run_times": ["r²SCAN+rVV10 single point in our DFT code (36 atoms): 12 s on 4 vCPUs (AMD EPYC).", "r²SCAN+rVV10 rough relaxations of the search, up to eight in turn, in our DFT code, 14 runs (36 atoms): 45 to 692 s each on 4 vCPUs (AMD EPYC, Intel Xeon).", "relaxations with a learned potential, and not DFT (36 atoms): 9 s on one shared H100.", "relaxations with the learned potential PET-MAD, and not DFT (36 atoms): 81 s on 16 vCPUs (AMD EPYC).", "r²SCAN+rVV10 single point in our DFT code, 6 runs (108 atoms): 27 to 96 s each on 16 vCPUs (AMD EPYC).", "r²SCAN+rVV10 relaxation in our DFT code, 7 runs (108 atoms): 80 to 337 s each on 16 vCPUs (AMD EPYC, Intel Xeon).", "HSE06 single point in our DFT code (108 atoms): 14 s on one H100.", "HSE06 relaxation in our DFT code, 8 runs (108 atoms): 15 to 24 s each on one H200.", "HSE06 relaxation in our DFT code, 2 runs (108 atoms): 13 to 19 s each on one H100.", "HSE06 search for a lower electronic state in our DFT code, 3 runs (108 atoms): 23 to 37 s each on one H200.", "r²SCAN+rVV10 search for a lower electronic state in our DFT code, 4 runs (108 atoms): 88 to 204 s each on 16 vCPUs (AMD EPYC).", "screened hybrid single point in our DFT code (108 atoms): 26 s on one H200.", "screened hybrid single point with a search for a lower electronic state in our DFT code, 4 runs (108 atoms): 32 to 77 s each on one H200.", "rev-vdW-DF2 single point in our DFT code (108 atoms): 23 s on 16 vCPUs (AMD EPYC).", "rev-vdW-DF2 relaxation with a search for a lower electronic state in our DFT code, 4 runs (108 atoms): 61 to 185 s each on 16 vCPUs (AMD EPYC).", "r²SCAN+rVV10 spin–orbit single point in our DFT code (108 atoms): 13 s on one H200.", "r²SCAN+rVV10 spin–orbit single point with a search for a lower electronic state in our DFT code, 4 runs (108 atoms): 12 to 24 s each on one H200.", "HSE06 search for a lower electronic state in our DFT code (108 atoms): 30 s on one H100."]}